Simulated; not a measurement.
{"formula": "Pr4Y11S22", "space_group": "C2/m", "property": "Bader charges", "method": {"name": "r²SCAN, with Bader's analysis of the density", "program": "our DFT code", "known_error": "In our tests on ten compounds of lanthanides with 4f in the core, our DFT code's charge on the lanthanide was 0.03 to 0.08 e higher than VASP's, and no other element's differed by more."}, "notes": ["Sites are numbered by element in the order of the structure's list, and are given only where an element's atoms differ by 0.05 e or more.", "A Bader charge is not an oxidation state: in a salt it's usually smaller, and in an alloy it also counts how the atoms share the space.", "Our own script averages the atoms' charges, and gives any maximum of the density on a bond between two like atoms of a non-metal or metalloid to those atoms.", "Electrons between the atoms, as in an electride, count as an atom's unless the density has a maximum there.", "The remaining notes are on the crystal's structure and ground state.", "Pr is calculated as trivalent, with its 4f electrons held in the core, so their moment and levels are left out. Its PAW file is pslibrary's, regenerated with an added f projector that was set by agreement with VASP."], "values": {"mean_charges_e": {"Pr": 1.94, "Y": 2.03, "S": -1.37}, "charges_of_unlike_sites_e": {"S1": -1.4, "S2": -1.36, "S3": -1.39, "S4": -1.33, "S5": -1.37, "S6": -1.34, "S7": -1.39, "S8": -1.34, "S9": -1.39, "S10": -1.36, "S11": -1.39}, "mean_basin_volumes_Å3": {"Pr": 19.7, "Y": 14.6, "S": 29.7}}, "structure": {"cell": {"a": 39.385, "b": 3.972, "c": 11.416, "beta": 91.77}, "sites": [["Pr", "4i", 0.1048, 0, 0.0108], ["Pr", "4i", 0.3676, 0, 0.3496], ["Y", "2a", 0, 0, 0], ["Y", "4i", 0.0702, 0, 0.3584], ["Y", "4i", 0.2022, 0, 0.9418], ["Y", "4i", 0.2645, 0, 0.3523], ["Y", "4i", 0.3417, 0, 0.6994], ["Y", "4i", 0.4614, 0, 0.2711], ["S", "4i", 0.0077, 0, 0.2406], ["S", "4i", 0.0878, 0, 0.7534], ["S", "4i", 0.1354, 0, 0.4519], ["S", "4i", 0.1686, 0, 0.1501], ["S", "4i", 0.1884, 0, 0.6906], ["S", "4i", 0.2552, 0, 0.1198], ["S", "4i", 0.2795, 0, 0.5915], ["S", "4i", 0.3504, 0, 0.0934], ["S", "4i", 0.4067, 0, 0.7894], ["S", "4i", 0.4425, 0, 0.4926], ["S", "4i", 0.453, 0, 0.031]], "relaxed_in": "r²SCAN", "starting_structure": "a calculated one from the Materials Project"}, "ground_state": {"method": "r²SCAN", "program": "our DFT code", "energy_above_hull_meV_per_atom": 0, "magnetic_order_without_4f_moments": "none"}, "notes_on_the_results": {"notes": ["The remaining notes are on the crystal's structure and ground state.", "The ground state's Fermi level lies about 0.6 eV above a gap of about 1.2 eV, with 1 electron between them for every 37 atoms."]}, "run_times": {"this_property": ["Our DFT code, r²SCAN single point with Bader charges (37 atoms, 160 k-points): 62 s on 16 vCPUs (AMD EPYC)."]}}